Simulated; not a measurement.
{"formula": "CeRuB2", "space_group": "Pnma", "property": "orbital make-up of the electronic states", "method": {"name": "r²SCAN, with Löwdin's projections of the states", "program": "our DFT code", "known_error": "In our tests on 61 crystals, our DFT code and VASP agreed within 0.05 eV on a centre and 1 point on a share nine times in ten, but another choice of orbitals often changes a share by 10 to 60% of itself, and typically moves a centre by 0.1 eV, or by 0.3 for an early metal's d and 0.7 for a metal's p."}, "notes": ["Our DFT code projects the states on free atoms' orbitals, made orthogonal by Löwdin's method, and our own script averages over energy, so counts and shares are approximate.", "A shell's centre is the mean energy of the middle 80% of its filled states, over all its element's atoms, and its marks are the means around their 10% and 90% points. Its count includes its share of the bonds, so a formally empty shell has one too.", "Energies are from the Fermi level, and states are counted down to −12 eV, or −17 for Ce 5d and B 2p. A shell may have gaps between its marks, so its centre is a mean and needn't be a level. Weight in a distant band can pull a mark far out, and the centre too.", "Densities of states are of both spins, and are converged to about 5%, except beside narrow peaks and in dips. Those at the Fermi level are averaged over about 0.1 eV, so beside a steep edge they take in its tail.", "The rest of the states lies in shells that aren't named, such as most elements' outer s, or in no orbital, as between the atoms. Most metals' empty p shells aren't projected on, so their neighbours' counts and shares take in part of that weight.", "The d shell of Ce is wide enough to take in part of the neighbours' states, so its weight in the filled states and at the Fermi level can be too high.", "These states are calculated without spin–orbit coupling, which would split Ce 4f.", "The remaining notes are on the crystal's structure and ground state.", "r²SCAN leaves the 4f electron of trivalent Ce at the Fermi level, which can make an insulator a metal. A partly filled 4f shell has several states in r²SCAN, and a calculation can end in one that is up to 0.1 eV per atom above the lowest."], "values": {"filled_shells": {"Ce 5d": {"electrons_per_atom": 2.3, "centre_eV": -3.12, "lower_mark_eV": -7.6, "upper_mark_eV": -0.9}, "Ce 4f": {"electrons_per_atom": 1.0, "centre_eV": -1.21, "lower_mark_eV": -3.3, "upper_mark_eV": -0.3}, "Ru 4d": {"electrons_per_atom": 7.1, "centre_eV": -2.84, "lower_mark_eV": -5.6, "upper_mark_eV": -1.0}, "B 2p": {"electrons_per_atom": 2.3, "centre_eV": -4.0, "lower_mark_eV": -8.3, "upper_mark_eV": -1.1}}, "states_at_the_fermi_level_per_eV_per_atom": 0.21, "mean_states_per_eV_per_atom_in_ranges_from_the_fermi_level": {"−1.5 to 0 eV": 0.58, "−0.3 to 0 eV": 0.22, "0 to 0.3 eV": 0.7, "0 to 1.5 eV": 2.38}, "shares_at_the_fermi_level_percent": {"Ce 4f": 48, "Ru 4d": 24, "Ce 5d": 15, "B 2p": 8, "the rest": 6}, "states_at_the_fermi_level_per_eV_per_atom_of_its_element": {"Ce 5d": 0.13, "Ce 4f": 0.41, "Ru 4d": 0.2, "B 2p": 0.033}}, "structure": {"cell": {"a": 5.903, "b": 5.377, "c": 6.452}, "sites": [["Ce", "4c", 0.002, 0.25, 0.1548], ["Ru", "4c", 0.3077, 0.25, 0.8169], ["B", "8d", 0.1222, 0.0897, 0.5388]], "relaxed_in": "r²SCAN", "starting_structure": "a calculated one from the Materials Project"}, "ground_state": {"method": "r²SCAN", "program": "our DFT code", "energy_above_hull_meV_per_atom": 0, "magnetic_order": "none"}, "notes_on_the_results": {"notes": ["Within 1.5 eV of the Fermi level the density of states, per eV and atom and averaged over about 0.1 eV, is highest (4.86) at +0.85 eV. It stays above half of that from +0.33 to +1.03 eV. Within 1.5 eV of the Fermi level it is lowest (0.17) at −0.05 eV."]}, "run_times": {"this_property": ["Our DFT code, r²SCAN single point with density of states (16 atoms, 252 k-points, 1,320-point k-mesh for the density of states): 37 s on 16 vCPUs (AMD EPYC)."]}}